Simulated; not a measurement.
{"fragment": "CHCCCHCHCC", "formula": "C7H3", "face": "Rh(100)", "about": "Part of a network of reactions for the thermal atomic layer deposition of Rh on itself. The slab was cut from the crystal at rev-vdW-DF2's lattice (a = 3.811 Å), and is 7.6 Å thick, with its lowest 60% of atoms held. In rev-vdW-DF2 its surface energy is 14% above that of the lowest face that was tried, (111). In rev-vdW-DF2's tests of this slab with Cl, CO and an adatom, a finer k-mesh than the energies' moved an energy of adsorption by up to 0.01 eV (0.6%), a wider cell (where the site was the same) by 0.007 eV (0.4%), and more held layers by 0.02 eV (1.1%), where the percentages are of those energies' mean size.", "method": "Plane-wave PAW DFT. rev-vdW-DF2 made the structures and vibrations, from starts that learned potentials proposed, and r²SCAN+rVV10, optB88-vdW and RPBE are single points on those structures. optB88-vdW is close kin to rev-vdW-DF2, so their agreement shows little, and RPBE has no dispersion, so it binds large fragments too weakly. A star marks what is adsorbed. Each fragment is alone in its cell on a clean face, where a film that grows is crowded and rough. Energies are electronic, with no zero-point energy unless they say so. The slab is Rh80, with its lowest 48 atoms held, in a cell of 1.16 nm² by 25 Å, with a dipole correction. Its k-mesh is 2×2 shifted for structures and 3×3 for energies, which are extrapolated from a Gaussian smearing of 0.2 eV. Each energy had a search for lower electronic states. rev-vdW-DF2's also tested for a magnet, and the other methods have spin only where it found one. Free molecules and solids were relaxed in rev-vdW-DF2 too, in cells and meshes of their own, and each method has one cutoff for them and the slab. Atoms count as bonded within 1.22 times the sum of their covalent radii plus 0.1 Å, and hollows of different stacking aren't told apart. Wavenumbers are with the slab held still, so by the reduced mass the stretch of a bond to one of its atoms is too low, by up to about half where that atom is much the lighter.", "search": "The learned potential PET-MAD relaxed 112 starts, which were made by docking it at random sites. It then tried 96 changes to the lowest. Another learned potential relaxed 144 more starts. DFT relaxed 4 of the proposed structures.", "known_errors": ["Against 9 binding energies of H, O and small molecules on Ru, Rh and Ir, derived from measurements, the mean absolute error was 0.33 eV (29% of the mean size) in rev-vdW-DF2, 0.49 (43%) in r²SCAN+rVV10, 0.33 (29%) in optB88-vdW and 0.29 (25%) in RPBE. In rev-vdW-DF2, all of them were too strong. RPBE's error is mostly that of NH₃ and two alkanes, which it binds too weakly or not at all. In rev-vdW-DF2, 7 differences between them of over 0.2 eV (0.61 on average) were 25% off, and 100% had the right sign. So rev-vdW-DF2 missed our pass mark (0.2 eV and 25%, with differences under 50% off and 85% right in sign). Trends between faces are barely tested. No measured case had a halogen, a precursor or a large ligand, or was on Mo or a compound.", "A random 75 early fragments were searched again, about three times as hard and from another seed. In rev-vdW-DF2 that found a state over 0.1 eV lower (3% of a mean formation energy) in 6 of them, by at most 0.8 eV. The larger ones among them had had about 50 to 65 starts on PET-MAD, where later ones have 112."], "first_starts_that_became_something_else_on_PET-MAD": {"cyclo[C(C)C(CH)CCHCH]*": 2, "cyclo[C(CH)CCHCH(CC)]*": 1, "cyclo[C(C)CHCCCHCH]*": 1, "CCCHCHCCC* + H*": 1, "others": 1}, "formation_energy_eV": {"reaction": "7 CH4(g) → CHCCCHCHCC* + 12.5 H2(g)", "rev-vdW-DF2": 6.95, "r²SCAN+rVV10": 7.58, "optB88-vdW": 7.2, "RPBE": 9.5, "range": "2.55 eV, 33% of their mean size (0.63 eV without RPBE)", "signs": "agree"}, "in_rev-vdW-DF2": {"bonded": "C to 4 Rh; C to 2 Rh (×4); C to 1 Rh (×2)", "bonds_to_the_slab_Å": {"C1–Rh(s)": [2.0, 2.03, 2.3, 2.38], "C2–Rh(s)": [2.01, 2.12], "C3–Rh(s)": [2.25], "C5–Rh(s)": [2.26], "C7–Rh(s)": [2.0, 2.11], "C8–Rh(s)": [2.16, 2.23], "C9–Rh(s)": [2.08, 2.08]}, "own_bonds_Å": {"C1–C2": 1.39, "C2–C3": 1.42, "C3–C5": 1.45, "C5–C7": 1.43, "C7–C8": 1.4, "C8–C9": 1.35}, "bader_charge_e": -0.92, "bader_charges_e": {"C1": -0.32, "C2": -0.23, "C3": -0.02, "C5": -0.03, "C7": -0.14, "C8": -0.28, "C9": -0.15}, "work_function_eV": {"clean": 5.37, "with_it": 4.76}, "d_band_centre_of_the_bonded_atoms_when_clean_eV": -1.69, "largest_move_of_a_slab_atom_Å": 0.16, "wavenumbers_cm-1": "134 229 254 286 322 336 359 370 407 431 452 476 487 550 667 692 789 845 864 885 968 1099 1213 1298 1381 1429 1591 3026 3040 3123", "poses_and_their_eV_above_it_on_the_structures_mesh": [["C to 4 Rh; C to 2 Rh (×4); C to 1 Rh (×2)", 0.0], ["C to 4 Rh (×2); C to 2 Rh (×3)", 0.14], ["C to 4 Rh; C to 2 Rh (×4)", 0.34], ["C to 4 Rh; C to 2 Rh (×3); C to 1 Rh", 0.48]], "structure_Å": "C1 0.00 0.00 1.05; C2 -1.30 -0.02 1.53; C3 -2.16 0.92 2.18; H4 -1.69 1.63 2.88; C5 -3.60 0.91 2.18; H6 -4.07 1.60 2.89; C7 -4.45 -0.02 1.51; C8 -5.85 -0.01 1.45; C9 -7.17 0.04 1.71; H10 -7.83 0.03 2.58; Rh(s) 1.14 -1.33 0.07; Rh(s) 1.12 1.39 0.08; Rh(s) -1.57 -1.37 0.06; Rh(s) -1.57 1.52 0.10; Rh(s) -4.21 1.53 0.09; Rh(s) -4.21 -1.38 0.06; Rh(s) -6.97 -1.32 0.14; Rh(s) -6.98 1.40 0.15"}, "run_times": ["a search for a fragment's poses with the learned potential PET-MAD (90 atoms): 695 s on 16 vCPUs (Intel Xeon).", "relaxations with a learned potential, and not DFT (90 atoms): 25 s on one shared H100.", "rev-vdW-DF2 relaxation of a slab, 5 runs (80 to 90 atoms): 67 to 276 s each on 16 vCPUs (AMD EPYC, Intel Xeon).", "rev-vdW-DF2 single point on a slab, with a search for lower electronic states, 3 runs (80 to 90 atoms): 36 to 657 s each on 16 vCPUs (AMD EPYC, Intel Xeon).", "r²SCAN+rVV10 single point on a slab, with a search for lower electronic states, 2 runs (80 to 90 atoms): 157 to 184 s each on 16 vCPUs (AMD EPYC).", "optB88-vdW single point on a slab, with a search for lower electronic states, 2 runs (80 to 90 atoms): 60 to 129 s each on 16 vCPUs (AMD EPYC, Intel Xeon).", "RPBE single point on a slab, with a search for lower electronic states, 2 runs (80 to 90 atoms): 75 to 153 s each on 16 vCPUs (AMD EPYC, Intel Xeon).", "rev-vdW-DF2 force constants of an adsorbate by finite differences in the DFT code, 2 runs (90 atoms): 1,260 to 1,934 s each on 16 vCPUs (Intel Xeon)."]}